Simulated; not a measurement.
{"formula": "Cu2SnS3", "space_group": "Cc", "property": "the gap and the moments in HISS, a hybrid with two range separations", "method": {"name": "a middle-range hybrid, starting from the crystal as relaxed in r²SCAN", "program": "dft", "run_in": "HISS", "in_general": "HISS has exact exchange only at middle range (Lucero et al., 2012). Spin–orbit coupling and zero-point motion are left out. Allowing for those, in our tests it usually beat HSE06 in main-group semiconductors above 1.5 eV (tetrahedral ones mostly within 0.3), copper and silver halides, and wide-gap ionic crystals, though there it stays too narrow. Narrower gaps were too wide, and transition-metal oxides' by up to 3 eV. The DFT code gives the levels and the moments, and our own scripts find the band edges among them.", "caveats": ["The authors of HISS fitted its three parameters partly to the band gaps of a small set of solids, and this crystal may have been among them."]}, "notes": ["The DFT code calculated the crystal as relaxed in r²SCAN, with no atom moved, in HISS, which has exact exchange only at middle range, on PBE: at most 36%, where two electrons are 0.8 Å apart, and none where they meet or are far apart."], "values": {"band_gap_by_HISS_in_eV": 1.02, "excess_of_the_least_direct_gap_over_the_band_gap_by_HISS_in_eV": 0}, "structure": {"cell": {"a": 6.642, "b": 11.502, "c": 6.665, "beta": 109.64}, "sites": [["Cu", "4a", 0, 0.0819, 0], ["Cu", "4a", 0.0098, 0.2477, 0.4995], ["Sn", "4a", 0.0211, 0.4072, 0.0168], ["S", "4a", 0.371, 0.0904, 0.1171], ["S", "4a", 0.3756, 0.2606, 0.6352], ["S", "4a", 0.4062, 0.4155, 0.1353]], "relaxed_in": "r²SCAN", "starting_structure": "a measured one from the Crystallography Open Database"}, "notes_on_the_results": {"notes": ["Band gap (HISS): 1.02 eV, direct, at Γ.", "Band gap (r²SCAN): none, or under 0.05 eV, as the valence and conduction bands touch or nearly do. They are at most 0.03 eV apart, and the search goes no further. The density of states at the Fermi level, averaged over about 0.1 eV, is under 0.02 per eV per atom."]}, "run_times": {"this_calculation": ["HISS single point with band energies, 2 runs (12 atoms, 4×4×4 k-mesh): 1.8 min (bands at 4 k-points) and 1.9 min (bands at 5 k-points) on 16 vCPUs (AMD EPYC)."]}}